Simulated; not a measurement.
{"formula": "SmFeO3", "space_group": "Pnma", "property": "relaxed structure and ground state", "method": {"name": "PBE", "program": "our DFT code", "in_general": "The crystal is relaxed with density functional theory in our DFT code, a plane-wave PAW code, using PBE, a GGA functional, with spin. DFT starts from a learned potential's guess (PET-MAD or PET-OMat) where that lies near the starting structure, and from the starting structure too where the guess goes far. A few collinear magnetic orders are tried wherever a moment survives, and the relaxation keeps the starting symmetry unless such an order lowers it. All this is at 0 K, for perfectly ordered crystals, without zero-point energy, spin–orbit coupling, a Hubbard U or long-range dispersion forces.", "caveats": ["Sm's empty 4f level may really lie below the conduction band, and narrow the gap.", "Holding 4f in the core can leave false steps in formation energy against La and Lu, which keep it in the valence. We haven't measured them in PBE. A frozen 4f shell overstates the lanthanides' contraction. In our r²SCAN tests against measured cells, insulators' volumes were typically 2% too large with Pr or Nd and 1 to 2% too small with Dy to Tm, against 0.5% too large with Y, La or Lu.", "Our PAW files hold the 4f electrons of Sm in the core, as those of a trivalent ion, so its 4f moments and levels are left out unless a method treats that shell by name."]}, "notes": ["Sm is calculated as trivalent, with its 4f electrons held in the core, so their moment and levels are left out. Its PAW file is pslibrary's, regenerated by Quantum ESPRESSO 7.5's atomic code with an added f projector that was set by agreement with VASP.", "Holding 4f in the core can leave false steps in formation energy against La and Lu, which keep it in the valence. We haven't measured them in PBE. A frozen 4f shell overstates the lanthanides' contraction. In our r²SCAN tests against measured cells, insulators' volumes were typically 2% too large with Pr or Nd and 1 to 2% too small with Dy to Tm, against 0.5% too large with Y, La or Lu. Sm's empty 4f level may really lie below the conduction band, and narrow the gap."], "structure": {"cell": {"a": 5.699, "b": 7.724, "c": 5.389}, "sites": [["Sm", "4c", 0.0664, 0.25, 0.5173], ["Fe", "4a", 0, 0, 0], ["O", "4c", 0.4687, 0.25, 0.4005], ["O", "8d", 0.1983, 0.5518, 0.301]], "relaxed_in": "PBE", "starting_structure": "a measured one from the Crystallography Open Database", "before_relaxation": {"space_group": "Pnma", "cell": {"a": 5.592, "b": 7.706, "c": 5.398}, "sites": [["Sm", "4c", 0.0555, 0.25, 0.5147], ["Fe", "4a", 0, 0, 0], ["O", "4c", 0.474, 0.25, 0.408], ["O", "8d", 0.199, 0.545, 0.303]]}}, "values": {"volume_Å3_per_atom": 11.86, "density_g_per_cm3": 7.12, "formation_energy_eV_per_atom": -2.373, "band_gap_eV": 0.6, "least_direct_gap_eV": 0.6, "magnetic_order_without_4f_moments": "antiferromagnetic", "net_spin_moment_without_4f_moments_μB_per_formula_unit": 0.0, "largest_atomic_spin_moment_without_4f_moments_μB": 3.55}, "measured": ["Measured at an unlisted temperature: a = 5.592 Å, b = 7.706 Å and c = 5.398 Å (Sangaletti et al., Journal of the European Ceramic Society 21, 719, 2001; COD 1526441). The relaxed volume is 2.0% larger. In the measured cell, the relaxed fractional coordinates put every atom within 0.07 Å of its measured place."], "notes_on_the_results": {"notes": ["Relaxed SmFeO₃: space group Pnma, 20 atoms in the primitive cell, 11.86 Å³ per atom, 7.12 g/cm³", "Neighbours: Sm has 8 O at 2.32 to 2.71 Å [1 more O at 3.19 Å]. Fe has 6 O (2 at 2.01, 2 at 2.02 and 2 at 2.07 Å) [FeO₆ octahedron]. O1 has 2 Fe at 2.01 Å (147° apart) and 2 Sm at 2.32 and 2.38 Å. O2 has 2 Fe at 2.02 and 2.07 Å (148° apart) and 3 Sm (1 at 2.36, 1 at 2.55 and 1 at 2.71 Å). The shortest Sm–Fe distance is 3.14 Å, Sm–Sm 3.80 Å and Fe–Fe 3.86 Å.", "Formation energy: −2.373 eV per atom, from rhombohedral Sm (space group R-3m), ferromagnetic bcc Fe (space group Im-3m) and O₂ molecules.", "Magnetism: antiferromagnetic, with no net moment. Spins are opposed in all of the Fe–Fe pairs at 3.86 Å and in all at 3.92 Å. The spins form alternating (110) layers, 2.3 Å apart. The pairs that O bridges at over 140° are Fe–O–Fe at 3.86 Å (147°) and 3.92 Å (148°), all opposed. The moments within atomic spheres, whose radii are about 0.4 of each atom's shortest bond and so grow with it, are Fe ±3.55 μB. Sm's 4f moment is left out, since its 4f electrons are held in the core.", "This is the lowest state found from 30 collinear starts. On one structure close to the final one, rougher runs with fewer k-points give the states these energies in meV per Fe, by the share of Fe–Fe pairs that are opposed: this order (all at 3.86 Å and all at 3.92 Å), −221; none at 3.86 Å and all at 3.92 Å, −124; half at 3.86 Å and half at 3.92 Å, −69; none at 3.86 Å and half at 3.92 Å, −57; parallel, 0. With each relaxed and with the full k-points, this state lies 168 meV per Fe below parallel spins. The list leaves out further states, from −45 up. In the list, the states at −124, −69, −57 and 0 are metals.", "Band gap (PBE): 0.60 eV, direct, at the zone-boundary point k = (0, 0.5, 0.5). Here k is in the reciprocal axes of the conventional cell."]}, "run_times": {"this_calculation": ["Our DFT code, PBE single point, 22 runs: from 13 s (20 atoms, 36 k-points, spin-polarised) to 1.9 min (40 atoms, 36 k-points, spin-polarised, light settings) on 4 vCPUs, summing to 12 min.", "Our DFT code, PBE single point, 17 runs (spin-polarised): from 17 s (20 atoms, 420 k-points) to 79 s (40 atoms, 36 k-points, light settings) on 16 vCPUs, summing to 11 min.", "Our DFT code, PBE relaxation, 5 runs (20 atoms, spin-polarised): from 70 s to 4.3 min (both of those: 420 k-points, 6 steps) on 16 vCPUs, summing to 12 min.", "Our DFT code, PBE single point with band energies, 2 runs (20 atoms, 180 k-points, spin-polarised): 15 s (bands at 32 k-points) and 35 s (bands at 166 k-points) on 16 vCPUs (AMD EPYC).", "Together these used 7.1 vCPU-hours."]}}